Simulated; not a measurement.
{"material": "amorphous C₆₅H₂₂Si₁₃ at 2.106 g/cm³", "nominal_atomic_percent": {"C": 65.0, "H": 22.0, "Si": 13.0}, "how_its_cells_were_made": "Learned potentials (NEPs) cooled 6 melts of about 118 atoms (starting temperature 3900 to 4000 K) at 8.8 to 35 K/ps, at the stated density. Of several coolings of each, the amorphous one of lowest energy was annealed by the learned potential PET-MAD. The amorphous ones were 5 from NEP89. VASP, in r²SCAN+rVV10 without spin, then relaxed each glass's atoms at 0 K. Springs hindered gas molecules from forming while it was hot. The density is an input. So fast a quench leaves far more dangling bonds than a real film has, and the composition may really crystallise or unmix.", "remarks": ["Some of these results are doubtful; see the notes after them."], "cell": "Number 4 of 5. One cell's values scatter about the glass's.", "atoms_in_the_cell": {"C": 77, "H": 26, "Si": 15}, "structure": {"method": "A learned potential's quench, last relaxed in r²SCAN+rVV10 by our DFT code.", "cubic_cell_side_angstrom": 10.266, "positions_angstrom": {"C": [[0.31, 0.44, 1.82], [0.02, 4.5, 7.44], [7.99, 5.57, 9.79], [3.84, 8.84, 1.54], [6.42, 10.09, 3.24], [1.32, 2.58, 6.38], [6.37, 4.55, 5.02], [7.98, 7.4, 6.1], [8.94, 7.71, 7.08], [8.68, 5.79, 1.81], [4.15, 0.76, 0.05], [9.82, 4.96, 1.52], [0.93, 1.32, 5.94], [0.85, 6.53, 8.75], [4.48, 6.01, 8.84], [9.44, 8.89, 3.03], [4.64, 4.54, 6.87], [9.01, 4.62, 9.54], [9.99, 4.41, 0.23], [4.08, 5.6, 1.84], [3.68, 8.08, 0.34], [4.81, 2.62, 5.32], [9.83, 1.0, 5.58], [10.15, 8.33, 6.71], [7.64, 6.33, 8.57], [1.5, 9.3, 5.26], [9.44, 8.37, 4.43], [4.62, 8.49, 2.66], [1.87, 0.28, 5.73], [6.56, 9.22, 9.66], [9.2, 4.18, 8.17], [6.77, 6.75, 6.39], [8.63, 4.87, 4.0], [8.83, 0.91, 6.53], [1.85, 4.51, 2.44], [7.24, 0.15, 8.97], [2.44, 5.21, 7.68], [7.93, 6.27, 0.7], [4.87, 1.89, 10.15], [8.24, 5.94, 3.14], [2.6, 8.28, 5.11], [0.62, 4.27, 4.95], [3.22, 4.22, 7.01], [5.28, 5.43, 7.81], [1.2, 8.73, 0.35], [10.06, 4.52, 3.88], [6.59, 6.12, 7.61], [0.17, 1.73, 1.35], [8.74, 7.17, 8.35], [4.41, 3.21, 0.33], [3.31, 0.62, 5.92], [6.58, 1.37, 2.92], [0.14, 8.71, 5.41], [3.91, 0.69, 3.13], [0.86, 3.55, 10.15], [10.17, 8.29, 10.11], [3.11, 6.08, 8.58], [1.36, 9.85, 1.2], [2.32, 7.98, 10.08], [0.25, 3.66, 6.24], [9.43, 0.95, 4.06], [8.31, 7.66, 4.78], [7.42, 7.09, 3.7], [0.96, 2.27, 0.31], [2.59, 5.4, 1.73], [5.31, 3.86, 5.77], [2.72, 2.96, 6.53], [7.67, 4.18, 4.81], [9.89, 0.0, 2.99], [7.47, 0.79, 6.1], [1.02, 5.43, 7.86], [2.12, 6.94, 9.19], [4.93, 9.73, 3.52], [2.38, 7.22, 4.03], [3.65, 2.05, 5.96], [9.98, 7.28, 9.19], [0.42, 4.65, 2.59]], "H": [[4.67, 3.95, 9.83], [8.0, 3.25, 5.28], [9.6, 3.1, 6.11], [9.2, 1.99, 9.03], [1.73, 1.66, 10.12], [3.06, 0.72, 3.81], [0.63, 8.54, 7.46], [6.47, 4.31, 1.86], [8.44, 3.55, 7.72], [1.85, 7.65, 3.17], [7.48, 2.48, 0.34], [1.68, 4.33, 4.76], [2.36, 3.76, 3.05], [9.64, 1.96, 3.7], [2.64, 7.71, 6.06], [3.32, 3.23, 0.43], [6.73, 2.8, 8.37], [9.95, 8.25, 2.31], [9.32, 8.89, 0.14], [7.07, 1.69, 2.01], [5.58, 8.05, 2.26], [10.2, 10.15, 8.72], [2.02, 6.16, 1.2], [1.77, 6.4, 4.41], [9.7, 2.38, 1.8], [1.58, 3.91, 9.44]], "Si": [[5.98, 6.35, 4.72], [7.48, 8.67, 2.59], [6.35, 0.23, 7.3], [9.01, 0.67, 8.39], [7.55, 0.81, 4.33], [5.0, 2.18, 3.48], [4.19, 9.84, 7.4], [6.64, 1.88, 9.54], [6.88, 7.81, 0.53], [3.1, 0.23, 1.48], [4.07, 6.79, 3.37], [4.2, 9.34, 5.22], [4.83, 6.63, 0.31], [4.75, 9.42, 9.65], [5.03, 3.97, 1.95]]}}, "density": {"method": "It's an input.", "g_per_cm3": 2.11}, "pressure": {"method": "The static pressure at that density, in r²SCAN+rVV10 by our DFT code.", "known_error": "It was within 1.5 GPa of VASP's in 19 films. It depends on the quench, and isn't a prediction of a deposited film's stress.", "gpa": 2.7}, "thermal_conductivity": {"method": "Calculated by the harmonic theory of Allen and Feldman, in r²SCAN+rVV10 without spin, by our plane-wave PAW DFT code. That relaxed the cell's atoms again at its volume, to 0.003 eV/Å, and found its force constants by perturbation theory, at 500 eV and the k-point (¼, ¼, ¼). They were interpolated to 4×4×4 wavevectors. The long-ranged forces of the Born charges are left out in this cell, where the filled and empty levels at that k-point, which may be a defect's, lie within 0.5 eV, and the levels there are smeared by 0.05 eV. A mode's diffusivity sums its couplings to the others by the heat flux, and we gave that sum's delta function a Gaussian's standard deviation of 2.2 meV, which is four spacings of the lower half of the modes. The modes have Bose–Einstein statistics, and the structure is frozen at every temperature. Anharmonicity, the long free paths of sound waves, any electrons' heat and a film's interfaces are left out.", "known_error": "It failed its check, and can read far too low. For 17 films of silicon nitride, silicon and carbon at room temperature, it gave a median 0.7 of the measured value, and 0.4 to 1.0 for eight in ten. It told them apart no better than one constant does. Hydrogenated silicon came out at a third of the measured value, and a bulk diamond-like carbon at under a tenth. Three carbon films read 0.8 to 1.5 at room temperature, and 0.4 to 0.9 at 100 K.", "cautions": ["Some of these results are doubtful; see the notes after them."], "at_300_k_w_per_m_k": 1.11, "along_x_y_and_z_at_300_k_w_per_m_k": [1.22, 0.992, 1.11], "by_temperature_w_per_m_k": {"100 K": 0.385, "150 K": 0.62, "200 K": 0.818, "250 K": 0.979, "300 K": 1.11, "400 K": 1.29, "500 K": 1.41, "600 K": 1.49}, "notes_on_the_results": {"cautions": ["In this cell, halving or doubling the Gaussian changes the value at 100 K by 13%."]}}, "notes_on_the_results": {"remarks": ["1 of the 6 melts ended with crystallites or stacked layers, and is left out."]}, "run_times": ["r²SCAN+rVV10 relaxation, perturbation theory and Allen–Feldman sums in our DFT code (118 atoms): 532 s on 16 vCPUs (AMD EPYC)."]}